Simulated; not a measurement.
{"formula": "BaPd2Zn2", "space_group": "I4/mmm", "property": "optical response and colour of a metal", "method": {"name": "r²SCAN", "program": "dft", "known_error": "In our tests on 21 metals, its reflectance near 633 nm missed the measured one by 4 percentage points in the median, but by 19 to 28 in copper, TiN and AuAl₂, and in an earlier test by 38 in VN."}, "notes": ["The spectrum is that of independent particles, without local fields or spin–orbit coupling. The free electrons' damping isn't calculated, but taken as 0.1 eV. The transitions between bands are smeared by 0.1 eV, and their lifetimes, which would smooth peaks and dips, are left out.", "A reflectance is a flat surface's at normal incidence, and the colour is that of its mirror reflection in daylight. They and ε are means over polarisations. The film is free-standing and has that mean ε, and the sunlight is AM1.5G. The sphere is far smaller than the wavelength, and a value for a range is a mean over photon energy. The dip is the lowest clear local minimum from 390 to 750 nm, and its place is only rough.", "The lowest plasmon is taken as the first energy at which ε₁ rises through zero with an ε₂ under 2, or under 5 if that zero is sharp. The strongest peak of energy loss can lie far higher. Over 8 eV ε₁ often grazes zero, so the plasmon can be many eV wide, and another zero could have counted. Its energy hasn't been tested against measurement."], "caution": "The crystal's structure or ground state is in some doubt; see the notes after the results.", "structure": {"cell": {"a": 4.428, "c": 10.81}, "sites": [["Ba", "2a", 0, 0, 0], ["Pd", "4e", 0, 0, 0.3702], ["Zn", "4d", 0, 0.5, 0.25]], "relaxed_in": "r²SCAN", "starting_structure": "a calculated one from the Open Quantum Materials Database"}, "values": {"unscreened_plasma_energy_of_free_electrons_eV": 4.64, "least_unscreened_plasma_energy_over_polarisations_eV": 3.48, "polarisation_of_plasmon_and_onset": "across c", "lowest_plasmon_eV": 9.59, "interband_onset_eV": null, "reflectance_percent": {"450 nm": 50, "550 nm": 58, "633 nm": 54, "650 nm": 54}, "permittivity_at_633_nm": {"ε1": -2.3, "ε2": 17}, "dip_in_reflectance": {"wavelength_nm": 740, "reflectance_percent": 53}, "interband_ε2": {"0.5 eV": 42, "0.75 eV": 36, "1 eV": 24, "1.25 eV": 19, "1.5 eV": 17, "2 eV": 16, "3 eV": 9.1, "5 eV": 3.2}, "plasmonic_quality_−ε1/ε2_at_633_nm": 0.14, "colour_CIELAB": {"L*": 80, "a*": -4, "b*": 6, "C*": 7}, "sunlight_absorbed_by_an_opaque_piece_percent": 40, "daylight_through_a_10_nm_film_percent": 29, "width_of_hyperbolic_range_eV": 0.0, "absorption_of_a_small_sphere_in_water_um2_per_um3": {"400 to 700 nm": 22, "700 to 1350 nm": 7.2}, "mean_interband_ε2_from_800_to_2500_nm": 27}, "ground_state": {"method": "r²SCAN", "program": "dft", "energy_above_hull_meV_per_atom": 58, "magnetic_order": "none"}, "notes_on_the_results": {"notes": ["The free electrons' plasma energy is 4.64 eV (5.1 across c and 3.5 along c). The plasmon is given for light polarised across c, where the crystal conducts best. That polarisation's ε₁ first rises through zero at 6.39 eV, but with an ε₂ of 2.1 that is too damped to count as a plasmon. With such a loss a zero counts only if its width is under a fifth of its energy, and this one's width is 3.93 eV. The lowest zero that is sharp, or has little loss, is the plasmon at 9.59 eV.", "For light polarised across c, the ε₂ of the transitions between bands is already over 1 at 0.3 eV, the lowest energy that is looked at, so no onset is given. A clear window, in which it stays under 1 just above the plasmon, is looked for only where the plasmon lies under 5 eV.", "At 633 nm, depending on the polarisation, it reflects 52% across c and 56% along c, a contrast of 4 points.", "The absorption of a small sphere of it in water has no strong, clear peak between 0.5 and 5 eV, but rises to 122 μm² per μm³ by 5 eV. The sphere's plasmon needs ε₁ near −3.5 and a small ε₂.", "From 5.09 eV to 6.39 eV, ε₁ is negative for one polarisation and positive for another. But to count as hyperbolic it has to be larger in size than ε₂ in both, and no such range is 0.05 eV wide. Within that stretch it comes nearest at 5.84 eV, where ε is −0.99 + 2.2i across c and 0.56 + 2.9i along c.", "The remaining notes are on the crystal's structure and ground state.", "Another structure of this formula, one from Alexandria in space group Fddd, lies 23 meV per atom below the crystal."]}, "run_times": {"this_property": ["r²SCAN single point with independent-particle optics (5 atoms, 576 k-points, 82 bands, k·p interpolation between the k-points): 59 s on 4 vCPUs (Intel Xeon)."]}}